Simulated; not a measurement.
{"formula": "MgPd2Ag2", "space_group": "C2/m", "property": "plasma frequency and Fermi velocity", "method": {"name": "r²SCAN", "program": "The DFT code and BoltzTraP2 26.3.1", "known_error": "In our tests on 28 metals, its plasma frequencies missed the measured ones by 13% in the median and were mostly too high, most of all in the magnets Fe and FeSn, at 1.7 and 2.6 times the measured."}, "notes": ["BoltzTraP2 interpolated the bands from 1877 irreducible k-points. The sums over the Fermi surface are at 300 K, without spin–orbit coupling. The plasma frequency is Drude's, unscreened. All electrons are taken to have one mean free path λ, which isn't calculated. Correlations that make electrons heavier are left out."], "values": {"plasma_frequency_eV": 6.66, "rms_fermi_velocity_1e5_m_per_s": 9.28, "resistivity_times_mean_free_path_1e-16_ohm_m2": 10.6, "lowest_plasma_frequency_eV": 6.46, "highest_plasma_frequency_eV": 6.78, "resistivity_times_mean_free_path_along_best_axis_1e-16_ohm_m2": 9.77, "resistivity_times_mean_free_path_along_worst_axis_1e-16_ohm_m2": 11.3}, "structure": {"cell": {"a": 8.77, "b": 4.035, "c": 6.206, "beta": 132.56}, "sites": [["Mg", "2a", 0, 0, 0], ["Pd", "4i", 0.4021, 0, 0.1965], ["Ag", "4i", 0.1973, 0, 0.6012]], "relaxed_in": "r²SCAN", "starting_structure": "a calculated one from the Alexandria database"}, "ground_state": {"method": "r²SCAN", "program": "dft", "energy_above_hull_meV_per_atom": 55, "magnetic_order": "none"}, "notes_on_the_results": {"notes": ["The plasma frequency is 6.78 eV at 20° from a, 6.74 at 20° from the normal to the ab plane and 6.46 along b, with a root mean square of 6.66. On their own k-mesh, these sums have 0.32 states per eV and atom at the Fermi level.", "The resistivity times λ is 9.77 × 10⁻¹⁶ Ω m² at 4° from the normal to the ab plane, 10.7 at 4° from a and 11.3 along b, with a harmonic mean of 10.6."]}, "run_times": {"this_property": ["r²SCAN single point with band energies, 3 runs (5 atoms, 560 k-points): from 17 s (bands at 248 k-points) to 23 s (bands at 320 k-points) on 4 vCPUs (AMD EPYC), summing to 61 s.", "r²SCAN single point with band energies, 3 runs (5 atoms, 560 k-points): from 9 s (bands at 699 k-points) to 11 s (bands at 938 k-points) on 16 vCPUs (AMD EPYC), summing to 31 s.", "BoltzTraP2, band interpolation and Boltzmann transport, 3 runs (5 atoms, 4 bands): from 9 s (248 irreducible k-points) to 20 s (1,877 irreducible k-points) on 4 vCPUs (AMD EPYC), summing to 39 s.", "Together these used 15 vCPU-minutes."]}}